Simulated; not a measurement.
{"formula": "Y5PdSe4", "space_group": "C2/m", "property": "plasma frequency and Fermi velocity", "method": {"name": "r²SCAN", "program": "The DFT code and BoltzTraP2 26.3.1", "known_error": "In our tests on 28 metals, its plasma frequencies missed the measured ones by 13% in the median and were mostly too high, most of all in the magnets Fe and FeSn, at 1.7 and 2.6 times the measured."}, "notes": ["BoltzTraP2 interpolated the bands from 1667 irreducible k-points. The sums over the Fermi surface are at 300 K, without spin–orbit coupling. The plasma frequency is Drude's, unscreened. All electrons are taken to have one mean free path λ, which isn't calculated. Correlations that make electrons heavier are left out."], "structure": {"cell": {"a": 13.757, "b": 4.018, "c": 10.121, "beta": 119.97}, "sites": [["Y", "2a", 0, 0, 0], ["Y", "4i", 0.1957, 0, 0.7922], ["Y", "4i", 0.407, 0, 0.5958], ["Pd", "2c", 0, 0, 0.5], ["Se", "4i", 0.1963, 0, 0.2993], ["Se", "4i", 0.3957, 0, 0.0912]], "relaxed_in": "r²SCAN", "starting_structure": "a calculated one from the Alexandria database"}, "values": {"plasma_frequency_eV": 2.48, "rms_fermi_velocity_1e5_m_per_s": 3.3, "resistivity_times_mean_free_path_1e-16_ohm_m2": 30.1, "lowest_plasma_frequency_eV": 1.74, "highest_plasma_frequency_eV": 2.82, "resistivity_times_mean_free_path_along_best_axis_1e-16_ohm_m2": 23.9, "resistivity_times_mean_free_path_along_worst_axis_1e-16_ohm_m2": 47.9}, "ground_state": {"method": "r²SCAN", "program": "dft", "energy_above_hull_meV_per_atom": 16, "magnetic_order": "none"}, "notes_on_the_results": {"notes": ["The plasma frequency is 2.82 eV at 3° from [10−1], 2.71 along b and 1.74 at 17° from [101], with a root mean square of 2.48. On their own k-mesh, these sums have 0.52 states per eV and atom at the Fermi level.", "The resistivity times λ is 23.9 × 10⁻¹⁶ Ω m² along b, 27.1 along [10−1] and 47.9 at 19° from [101], with a harmonic mean of 30.1."]}, "run_times": {"this_property": ["r²SCAN single point with band energies, 7 runs (10 atoms, 200 k-points): from 10 s (bands at 88 k-points) to 48 s (bands at 1,667 k-points) on 16 vCPUs (AMD EPYC), summing to 2.9 min.", "BoltzTraP2, band interpolation and Boltzmann transport, 4 runs (10 atoms, 5 bands): from 3 s (88 irreducible k-points) to 15 s (1,667 irreducible k-points) on 4 vCPUs (AMD EPYC), summing to 26 s.", "Together these used 48 vCPU-minutes."]}}